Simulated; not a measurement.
{"formula": "YCo4Al", "space_group": "P-6m2", "property": "orbital make-up of the electronic states", "method": {"name": "r²SCAN, with Löwdin's projections of the states", "program": "our DFT code", "known_error": "In our tests on 61 crystals, our DFT code and VASP agreed within 0.05 eV on a centre and 1 point on a share nine times in ten, but another choice of orbitals often changes a share by 10 to 60% of itself, and typically moves a centre by 0.1 eV, or by 0.3 for an early metal's d and 0.7 for a metal's p."}, "notes": ["Our DFT code projects the states on free atoms' orbitals, made orthogonal by Löwdin's method, and our own script averages over energy, so counts and shares are approximate.", "A shell's centre is the mean energy of the middle 80% of its filled states, over all its element's atoms, and its marks are the means around their 10% and 90% points. Its count includes its share of the bonds, so a formally empty shell has one too.", "Energies are from the Fermi level, and states are counted down to −12 eV, or −17 for Y 4d and Al 3p. A shell may have gaps between its marks, so its centre is a mean and needn't be a level. Weight in a distant band can pull a mark far out, and the centre too.", "Densities of states are of both spins, and are converged to about 5%, except beside narrow peaks and in dips. Those at the Fermi level are averaged over about 0.1 eV, so beside a steep edge they take in its tail.", "The rest of the states lies in shells that aren't named, such as most elements' outer s, or in no orbital, as between the atoms. Most metals' empty p shells aren't projected on, so their neighbours' counts and shares take in part of that weight.", "The d shell of Y is wide enough to take in part of the neighbours' states, so its weight in the filled states and at the Fermi level can be too high.", "The remaining notes are on the crystal's structure and ground state.", "r²SCAN puts the magnetic metals Cr, Fe and Co too low in energy beside many of their compounds, so one that has been made can seem unstable, most of all where that element is among its competing phases.", "r²SCAN can give a metal moments that are too large, or that the real one lacks, and can choose the wrong order."], "structure": {"cell": {"a": 5.041, "c": 3.885}, "sites": [["Y", "1a", 0, 0, 0], ["Co", "1c", "1/3", "2/3", 0], ["Co", "3k", 0.497, 0.503, 0.5], ["Al", "1e", "2/3", "1/3", 0]], "relaxed_in": "r²SCAN", "starting_structure": "a calculated one from the Materials Project"}, "values": {"filled_shells": {"Y 4d": {"electrons_per_atom": 2.3, "centre_eV": -2.56, "lower_mark_eV": -5.6, "upper_mark_eV": -0.5}, "Co 3d": {"electrons_per_atom": 7.8, "centre_eV": -2.54, "lower_mark_eV": -4.2, "upper_mark_eV": -0.9}, "Al 3p": {"electrons_per_atom": 2.5, "centre_eV": -3.34, "lower_mark_eV": -5.9, "upper_mark_eV": -0.8}}, "states_at_the_fermi_level_per_eV_per_atom": 0.6, "mean_states_per_eV_per_atom_in_ranges_from_the_fermi_level": {"−1.5 to 0 eV": 0.9, "−0.3 to 0 eV": 0.74, "0 to 0.3 eV": 0.63, "0 to 1.5 eV": 0.91}, "shares_at_the_fermi_level_percent": {"Co 3d": 72, "Y 4d": 9, "Al 3p": 9, "the rest": 10}, "states_at_the_fermi_level_per_eV_per_atom_of_its_element": {"Y 4d": 0.34, "Co 3d": 0.66, "Al 3p": 0.32}}, "ground_state": {"method": "r²SCAN", "program": "our DFT code", "energy_above_hull_meV_per_atom": 76, "magnetic_order": "ferromagnetic"}, "notes_on_the_results": {"notes": ["Within 1.5 eV of the Fermi level the density of states, per eV and atom and averaged over about 0.1 eV, is highest (1.47) at the lower end of that range. Within 1.5 eV of the Fermi level it is lowest (0.59) at +0.05 eV."]}, "run_times": {"this_property": ["Our DFT code, r²SCAN single point with density of states (6 atoms, 576 k-points, 3,825-point k-mesh for the density of states, spin-polarised): 29 s on 16 vCPUs (AMD EPYC)."]}}